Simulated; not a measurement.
{"formula": "KCrHfS4", "space_group": "P2/m", "property": "effective masses", "method": {"name": "r²SCAN without spin–orbit coupling or phonons, as the bare bands' conductivity masses, averaged over each edge's carriers at 300 K", "program": "The DFT code and BoltzTraP2 26.3.1", "known_error": "We have no test on magnets, whose masses depend strongly on the functional."}, "notes": ["A carrier's mass is the harmonic mean over directions.", "The distance to the next band is the least at one k-point, among the states within 0.1 eV of the edge.", "The moments are held in their order, which a real crystal may have lost at 300 K. Another order, even of nearly the same energy, can halve or double a heavy mass.", "Values are capped at 50 mₑ. A heavier mass is only rough, and the interpolation's noise can make it far too light.", "The remaining notes are on the crystal's structure and ground state.", "r²SCAN can choose the wrong magnetic order, or give one to a crystal that really has none."], "caution": "The crystal's structure or ground state is in some doubt; see the notes after the results.", "structure": {"cell": {"a": 6.136, "b": 3.641, "c": 7.65, "beta": 91.79}, "sites": [["K", "1a", 0, 0, 0], ["Cr", "1c", 0, 0, 0.5], ["Hf", "1h", 0.5, 0.5, 0.5], ["S", "2m", 0.3336, 0, 0.6853], ["S", "2n", 0.1456, 0.5, 0.3227]], "relaxed_in": "r²SCAN", "starting_structure": "a calculated one, made by putting other elements into a structure from the Materials Project or the Crystallography Open Database and relaxing it with the learned potential PET-OMat"}, "values": {"electron_mass_mₑ": 0.8, "electron_masses_by_direction_mₑ": {"along b": 0.29, "at 19° from a": 4.1, "at 19° from the normal to the ab plane": 20}, "electron_density_of_states_mass_mₑ": 2.5, "effective_density_of_conduction_states_at_300_K_per_cm3": 9.9e+19, "distance_to_the_next_conduction_band_of_its_spin_eV": 0.04, "hole_mass_mₑ": 0.84, "hole_masses_by_direction_mₑ": {"along a": 0.38, "along b": 1.1, "normal to the ab plane": "over 50"}, "hole_density_of_states_mass_mₑ": 1.9, "effective_density_of_valence_states_at_300_K_per_cm3": 6.6e+19, "distance_to_the_next_valence_band_of_its_spin_eV": 0.15}, "ground_state": {"method": "r²SCAN", "program": "dft", "energy_above_hull_meV_per_atom": 0, "magnetic_order": "antiferromagnetic"}, "notes_on_the_results": {"notes": ["Holes: 0.38 mₑ along a, 1.07 along b and 150 normal to the ab plane, with a harmonic mean of 0.84. Their density-of-states mass, with all bands and valleys, is 1.91 mₑ. At the edge's own wavevector, the next band of its spin lies 0.20 eV lower. Among the states within 0.1 eV of the edge, that vertical distance falls to about 0.15 eV.", "The magnetic cell is twice as large as the crystal's primitive cell. That folds the bands, so the next band can be the same one, brought from another wavevector.", "The remaining notes are on the crystal's structure and ground state.", "Without a U, the gap in r²SCAN of a compound with moments on an open d shell can be several times too narrow."]}, "run_times": {"this_property": ["r²SCAN single point with band energies, 6 runs (14 atoms, 108 k-points, spin-polarised): from 23 s (bands at 55 k-points) to 46 s (bands at 320 k-points) on 16 vCPUs (AMD EPYC), summing to 3.1 min.", "BoltzTraP2, band interpolation and Boltzmann transport (14 atoms, 14 bands, 694 irreducible k-points): 35 s on 4 vCPUs (AMD EPYC).", "Together these used 52 vCPU-minutes."]}}